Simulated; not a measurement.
{"material": "amorphous Ga₀.₆Hf₀.₄O₁.₂₄N₀.₃₁ on GaN", "family": "amorphous insulators on GaN and silicon carbide", "design": {"channel": "GaN", "host": "Ga", "guest": "Hf", "share": 0.4, "nitrogen": 0.2}, "what": "one cell of amorphous Ga₀.₆Hf₀.₄O₁.₂₄N₀.₃₁", "formula": "Ga27Hf18N13O57", "method": "Quenched from the melt with the learned potential PET-MAD, which also gave the vibrations, and relaxed with its cell in r²SCAN (our DFT code). The gap with vibrations is from one snapshot, so its difference from the gap at rest is noisy. A gap is at Γ. It passes over one filled level for every 20 anions, and up to as many empty ones that are spread over fewer than ten atoms. The optical permittivity is from r²SCAN in VASP.", "check_against_measurements": {"summary": "Barriers for holes were compared with 18 photoemission values from three groups, mostly of simple oxides on GaN. A change of insulator within one group's values was 0.63 eV off, against 1.03 eV for predicting no change, but among the metal oxides alone it was hardly better than predicting no change. Barriers for electrons failed the same check (1.6 eV off, no better than no change), and oxynitrides, the interface's own dipole and the other properties are unchecked.", "properties": {"barrier for holes": {"bar": "missed, with an error in a change of 0.63 eV, where 0.5 was allowed and predicting no change gives 1.03", "least_change_taken_as_resolved": "0.65 eV"}}, "failed": {"barrier for electrons": "an error in a change of 1.63 eV, against a bar of 0.50 and 1.60 for predicting no change"}}, "known_limit": "Against 12 measured cases on GaN and SiC, ten of this method's conduction edges were within about 0.8 eV, as often high as low. MgO's was about 3 eV too low, and that of an oxide of Al and Ti 1.5 eV too high. So a change in the barrier for electrons between insulators was no better than predicting none.", "caveats": ["By our own rule, a cell is partly crystallised if its cations' strongest Bragg peak is over half a perfect crystal's. Glassy ones have 0.15 to 0.4 of it, and some lie between.", "The hybrid's gaps of these glasses can miss those of real films by about 2 eV either way. Silica's is 9.9 eV against a measured 8.9 (Afanas'ev and Stesmans, 2000), and MgO's barriers on GaN are 2.3 eV for holes and 0.1 for electrons, against a measured 1.2 and 2.8 (Supardan and colleagues, 2019)."], "quench_ps": 15.0, "partly_crystallised": false, "density_g_cm3": 7.045, "optical_permittivity_zz": 4.081, "gap_ev": {"r2scan": 3.33, "hse06": 4.298, "dielectric_dependent_pbe0": 4.986, "dielectric_dependent_pbe0_with_vibrations": 4.696}, "cations": {"Ga": {"anions_around": 4.259, "median_bond_angstrom": 1.905}, "Hf": {"anions_around": 6.167, "median_bond_angstrom": 2.102}}, "largest_force_left_ev_angstrom": 0.047, "structure_from_learned_potential": {"lattice_angstrom": [[11.366, 0.0, 0.0], [0.0, 11.366, 0.0], [0.0, 0.0, 11.366]], "sites_fractional": [["N", 0.2982, 0.0051, 0.638], ["O", 0.3321, 0.8624, 0.4118], ["O", 0.7977, 0.8826, 0.5573], ["O", 0.3134, 0.4589, 0.2454], ["Ga", 0.0745, 0.8451, 0.6787], ["Ga", 0.7467, 0.5786, 0.6696], ["Ga", 0.6136, 0.5477, 0.101], ["Ga", 0.3672, 0.6039, 0.2953], ["O", 0.0922, 0.9821, 0.7734], ["O", 0.959, 0.2396, 0.8096], ["O", 0.4694, 0.119, 0.7525], ["Ga", 0.6581, 0.7326, 0.9024], ["Hf", 0.2952, 0.6699, 0.7364], ["O", 0.1808, 0.1252, 0.4192], ["Ga", 0.8377, 0.5016, 0.927], ["Hf", 0.7243, 0.0438, 0.2373], ["Ga", 0.8305, 0.7325, 0.4998], ["O", 0.8043, 0.383, 0.0322], ["O", 0.0989, 0.8452, 0.017], ["Ga", 0.9548, 0.0827, 0.7942], ["O", 0.7772, 0.1935, 0.1539], ["Ga", 0.8018, 0.8504, 0.7425], ["O", 0.2869, 0.5801, 0.884], ["Ga", 0.1944, 0.4574, 0.5639], ["O", 0.3675, 0.9348, 0.1832], ["O", 0.4844, 0.5779, 0.4001], ["Ga", 0.6756, 0.3765, 0.312], ["Hf", 0.91, 0.4599, 0.4341], ["O", 0.5605, 0.3395, 0.4225], ["O", 0.6236, 0.4821, 0.624], ["N", 0.3303, 0.2065, 0.2087], ["O", 0.3564, 0.0014, 0.9286], ["O", 0.2571, 0.3404, 0.0141], ["Ga", 0.8135, 0.7622, 0.1926], ["O", 0.9488, 0.4795, 0.2567], ["O", 0.8975, 0.0454, 0.3651], ["N", 0.157, 0.5805, 0.0757], ["O", 0.8877, 0.7725, 0.3518], ["O", 0.5887, 0.9324, 0.7713], ["Ga", 0.3226, 0.6216, 0.0458], ["Hf", 0.3549, 0.2019, 0.6444], ["Hf", 0.4666, 0.4482, 0.5377], ["O", 0.5676, 0.024, 0.1419], ["Hf", 0.1432, 0.4546, 0.9334], ["N", 0.6888, 0.7178, 0.7364], ["O", 0.6619, 0.7129, 0.4947], ["O", 0.6956, 0.5835, 0.9619], ["N", 0.699, 0.208, 0.6195], ["Hf", 0.2524, 0.8279, 0.2701], ["O", 0.0885, 0.9028, 0.2597], ["Hf", 0.4093, 0.9412, 0.7708], ["Ga", 0.582, 0.1904, 0.4925], ["Hf", 0.8448, 0.1721, 0.4914], ["O", 0.6444, 0.8847, 0.3056], ["O", 0.5466, 0.7982, 0.9957], ["O", 0.1389, 0.6969, 0.6619], ["O", 0.8018, 0.4585, 0.7705], ["O", 0.2115, 0.6596, 0.3256], ["Hf", 0.1349, 0.0659, 0.5702], ["Ga", 0.3924, 0.9772, 0.5013], ["O", 0.9435, 0.771, 0.7309], ["Hf", 0.0182, 0.9927, 0.1126], ["O", 0.4533, 0.5208, 0.0444], ["Ga", 0.7972, 0.9698, 0.9869], ["O", 0.7883, 0.83, 0.9125], ["O", 0.9334, 0.3278, 0.551], ["N", 0.3815, 0.7165, 0.1741], ["O", 0.0913, 0.4871, 0.4398], ["Hf", 0.6684, 0.2608, 0.0257], ["O", 0.4886, 0.2261, 0.0288], ["N", 0.4237, 0.141, 0.48], ["O", 0.176, 0.222, 0.6611], ["Ga", 0.1916, 0.9445, 0.9176], ["Ga", 0.9792, 0.909, 0.3837], ["O", 0.0219, 0.3712, 0.0172], ["O", 0.3062, 0.3475, 0.4919], ["Ga", 0.6833, 0.35, 0.7093], ["O", 0.647, 0.2808, 0.85], ["N", 0.6878, 0.098, 0.4087], ["O", 0.1108, 0.3368, 0.2281], ["O", 0.8096, 0.0133, 0.7581], ["Ga", 0.5814, 0.7843, 0.6312], ["Ga", 0.6755, 0.9385, 0.458], ["Hf", 0.3985, 0.0785, 0.0875], ["Ga", 0.0029, 0.6007, 0.7054], ["Ga", 0.6323, 0.636, 0.3564], ["Ga", 0.0292, 0.3116, 0.6892], ["O", 0.6957, 0.0915, 0.9521], ["O", 0.9461, 0.0315, 0.9541], ["N", 0.8857, 0.5933, 0.5727], ["Hf", 0.9298, 0.3195, 0.159], ["Ga", 0.0379, 0.6898, 0.0218], ["O", 0.8261, 0.306, 0.354], ["N", 0.8379, 0.9276, 0.1473], ["Ga", 0.3102, 0.2127, 0.3741], ["N", 0.6525, 0.6836, 0.1987], ["N", 0.1069, 0.4593, 0.7142], ["O", 0.0685, 0.8991, 0.5218], ["O", 0.7388, 0.5137, 0.3802], ["O", 0.905, 0.6694, 0.1022], ["Ga", 0.1766, 0.2232, 0.1288], ["Hf", 0.1283, 0.5082, 0.254], ["O", 0.0157, 0.1614, 0.1574], ["O", 0.4587, 0.3379, 0.6713], ["O", 0.4351, 0.7653, 0.694], ["Hf", 0.4103, 0.3602, 0.1228], ["O", 0.3293, 0.5519, 0.6001], ["O", 0.5408, 0.9172, 0.5441], ["Hf", 0.6493, 0.1029, 0.7772], ["Hf", 0.529, 0.8342, 0.1625], ["O", 0.984, 0.5814, 0.8874], ["O", 0.9645, 0.1049, 0.6043], ["O", 0.1871, 0.0642, 0.0501], ["O", 0.2646, 0.8265, 0.8237], ["N", 0.5996, 0.3898, 0.1661]]}, "structure_after_r2scan": {"lattice_angstrom": [[11.214, 0.062, -0.41], [0.062, 11.604, -0.03], [-0.41, -0.03, 11.227]], "sites_fractional": [["N", 0.2995, 0.0087, 0.6374], ["O", 0.3109, 0.8636, 0.4112], ["O", 0.7944, 0.8854, 0.563], ["O", 0.3323, 0.4531, 0.2493], ["Ga", 0.1002, 0.8464, 0.6861], ["Ga", 0.7445, 0.5736, 0.6684], ["Ga", 0.6216, 0.54, 0.1016], ["Ga", 0.3599, 0.6021, 0.288], ["O", 0.0948, 0.9925, 0.7802], ["O", 0.979, 0.242, 0.8226], ["O", 0.4688, 0.114, 0.7693], ["Ga", 0.6808, 0.721, 0.9056], ["Hf", 0.2993, 0.6649, 0.7244], ["O", 0.1661, 0.1369, 0.4247], ["Ga", 0.8359, 0.4651, 0.9296], ["Hf", 0.7316, 0.0347, 0.2397], ["Ga", 0.8371, 0.738, 0.513], ["O", 0.7884, 0.3528, 0.0316], ["O", 0.1125, 0.8492, 0.0272], ["Ga", 0.9584, 0.0881, 0.7994], ["O", 0.7777, 0.1791, 0.159], ["Ga", 0.8134, 0.8485, 0.7435], ["O", 0.2839, 0.5869, 0.8761], ["Ga", 0.188, 0.4594, 0.56], ["O", 0.3767, 0.9329, 0.1914], ["O", 0.4837, 0.5814, 0.4025], ["Ga", 0.6683, 0.3701, 0.3153], ["Hf", 0.9049, 0.4592, 0.4416], ["O", 0.5493, 0.3299, 0.4138], ["O", 0.6131, 0.4862, 0.6196], ["N", 0.3212, 0.212, 0.2123], ["O", 0.3584, 0.9838, 0.9355], ["O", 0.2378, 0.348, 0.0102], ["Ga", 0.8281, 0.7567, 0.2024], ["O", 0.9113, 0.4812, 0.257], ["O", 0.8984, 0.0451, 0.3697], ["N", 0.1667, 0.5864, 0.0686], ["O", 0.8985, 0.7725, 0.3665], ["O", 0.5905, 0.9309, 0.7518], ["Ga", 0.3286, 0.623, 0.0401], ["Hf", 0.3607, 0.1998, 0.6503], ["Hf", 0.4606, 0.4454, 0.5213], ["O", 0.5679, 0.0237, 0.1393], ["Hf", 0.1326, 0.4707, 0.9228], ["N", 0.6978, 0.7146, 0.7379], ["O", 0.6674, 0.7136, 0.4967], ["O", 0.7177, 0.5754, 0.9738], ["N", 0.6973, 0.2071, 0.6184], ["Hf", 0.2509, 0.8285, 0.2558], ["O", 0.0901, 0.9125, 0.2647], ["Hf", 0.4099, 0.9397, 0.7736], ["Ga", 0.576, 0.1839, 0.4859], ["Hf", 0.8402, 0.1725, 0.4942], ["O", 0.6538, 0.8773, 0.3009], ["O", 0.567, 0.793, 0.9902], ["O", 0.1415, 0.6905, 0.6401], ["O", 0.7901, 0.4477, 0.7708], ["O", 0.2052, 0.6631, 0.3089], ["Hf", 0.1301, 0.0727, 0.5753], ["Ga", 0.3827, 0.9771, 0.4977], ["O", 0.9566, 0.7818, 0.7128], ["Hf", 0.0315, 0.0091, 0.1168], ["O", 0.4561, 0.5173, 0.0389], ["Ga", 0.8015, 0.9587, 0.9889], ["O", 0.8129, 0.8196, 0.9154], ["O", 0.9367, 0.3257, 0.5538], ["N", 0.3891, 0.716, 0.1721], ["O", 0.0812, 0.4991, 0.4315], ["Hf", 0.6535, 0.2359, 0.0264], ["O", 0.4715, 0.2202, 0.0323], ["N", 0.4171, 0.1374, 0.4826], ["O", 0.1837, 0.2231, 0.6715], ["Ga", 0.1919, 0.943, 0.9194], ["Ga", 0.9853, 0.9099, 0.3862], ["O", 0.9847, 0.4287, 0.007], ["O", 0.2972, 0.3461, 0.4942], ["Ga", 0.6577, 0.3456, 0.7071], ["O", 0.6451, 0.2666, 0.8503], ["N", 0.6819, 0.0907, 0.4075], ["O", 0.0931, 0.3725, 0.2133], ["O", 0.8136, 0.01, 0.7633], ["Ga", 0.5813, 0.7882, 0.6343], ["Ga", 0.6683, 0.9349, 0.4566], ["Hf", 0.3871, 0.0773, 0.0962], ["Ga", 0.0103, 0.6103, 0.7011], ["Ga", 0.6338, 0.6323, 0.3602], ["Ga", 0.0376, 0.3116, 0.6971], ["O", 0.6917, 0.075, 0.9507], ["O", 0.9444, 0.0328, 0.96], ["N", 0.8825, 0.5906, 0.5773], ["Hf", 0.9113, 0.3216, 0.1694], ["Ga", 0.0469, 0.7011, 0.0109], ["O", 0.8252, 0.3006, 0.3514], ["N", 0.8456, 0.918, 0.151], ["Ga", 0.298, 0.2159, 0.3778], ["N", 0.6643, 0.6753, 0.2016], ["N", 0.1099, 0.4609, 0.7135], ["O", 0.0752, 0.9087, 0.5307], ["O", 0.7258, 0.5008, 0.3955], ["O", 0.9609, 0.6756, 0.1452], ["Ga", 0.1722, 0.2571, 0.1337], ["Hf", 0.0823, 0.5454, 0.2326], ["O", 0.0249, 0.1808, 0.1485], ["O", 0.4781, 0.3286, 0.6617], ["O", 0.4349, 0.7681, 0.6992], ["Hf", 0.4097, 0.365, 0.1236], ["O", 0.3307, 0.5455, 0.5966], ["O", 0.5306, 0.9029, 0.525], ["Hf", 0.654, 0.0975, 0.7712], ["Hf", 0.5361, 0.8303, 0.1564], ["O", 0.0036, 0.6115, 0.8722], ["O", 0.9606, 0.1104, 0.616], ["O", 0.1913, 0.0578, 0.0516], ["O", 0.2441, 0.828, 0.8012], ["N", 0.6011, 0.3835, 0.1612]]}, "run_times": ["r²SCAN and HSE06 on the channel's crystal in our DFT code (4 atoms): 11 s on 16 vCPUs (Intel Xeon).", "melt, quench and vibrations of the glass with PET-MAD, 6 runs (115 atoms): 1,397 to 2,280 s each on 4 vCPUs (AMD EPYC, Intel Xeon).", "r²SCAN relaxation of the glass in our DFT code, 6 runs (115 atoms): 350 to 626 s each on 16 vCPUs (Intel Xeon).", "levels of the glass in our DFT code, once with HSE06 and twice with dielectric-dependent PBE0, 6 runs (115 atoms): 727 to 950 s each on 16 vCPUs (Intel Xeon).", "melt and quench of the insulator on the channel with PET-MAD, 10 runs (296 atoms): 914 to 2,823 s each on 16 vCPUs (AMD EPYC, Intel Xeon).", "r²SCAN relaxation of the stack in our DFT code, 10 runs (386 atoms): 538 to 1,418 s each on 16 vCPUs (Intel Xeon)."]}